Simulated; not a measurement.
{"formula": "Rb2Cu2Mo3O12", "space_group": "C2/c", "property": "relaxed structure and formation energy", "method": {"name": "r²SCAN+U (U = 3 eV on Cu and 2.7 eV on Mo)", "program": "dft", "known_error": "On oxides, oxysalts and halides of mono- and divalent Cu in our tests, each left out of the fit of its elements' energies, it missed measured formation enthalpies by 0.02 eV per atom on average. Its competing phases and elements may have used any of our builds. Put on one zero, their energies agreed within 0.13 meV per atom in nine of ten, but about one magnetic run in fifty ended in another state."}, "notes": ["A learned potential took the relaxation's first steps, and DFT finished it. No distortion of lower symmetry was looked for, except any that an order of spins or orbitals brings, so the crystal may be unstable against one.", "The hull is built from a list of measured and predicted phases of these elements, in the same method. Most of those were relaxed by a learned potential and then loosely by DFT, which in a few left the potential's cell as it was.", "The energies of the metals with a U, and of O₂, F₂ and Cl₂, each have a shift that is fitted to measured formation enthalpies.", "A label such as Rb1 counts that element's sites, in the structure's order.", "The formation energy is relative to bcc Rb, Cu's fitted energy, Mo's fitted energy and O₂'s fitted energy.", "Our list of phases has no other structure of this formula, so none was compared.", "In our tests on ten oxides and oxychlorides of divalent Cu, the gap in r²SCAN with a U missed measured ones by 0.4 eV on average, and was from 1.0 too narrow to 0.4 too wide.", "r²SCAN+U can choose the wrong magnetic order, or give one to a crystal that really has none."], "caution": "Some of these results are doubtful; see the notes after them.", "structure": {"cell": {"a": 28.11, "b": 5.094, "c": 19.339, "beta": 107.32}, "sites": [["Rb", "4c", 0.25, 0.25, 0], ["Rb", "4e", 0, 0.2109, 0.25], ["Rb", "8f", 0.1832, 0.3086, 0.2779], ["Cu", "8f", 0.0764, 0.2323, 0.4542], ["Cu", "8f", 0.0984, 0.2679, 0.0483], ["Mo", "8f", 0.0157, 0.2349, 0.5741], ["Mo", "8f", 0.1128, 0.268, 0.8669], ["Mo", "8f", 0.1816, 0.2493, 0.6119], ["O", "8f", 0.0055, 0.4536, 0.8745], ["O", "8f", 0.0414, 0.0625, 0.984], ["O", "8f", 0.0533, 0.4305, 0.5283], ["O", "8f", 0.052, 0.0132, 0.6332], ["O", "8f", 0.0817, 0.0388, 0.3717], ["O", "8f", 0.084, 0.4298, 0.787], ["O", "8f", 0.1166, 0.4713, 0.9458], ["O", "8f", 0.1393, 0.0311, 0.5486], ["O", "8f", 0.1504, 0.4479, 0.1193], ["O", "8f", 0.1734, 0.2037, 0.8659], ["O", "8f", 0.2043, 0.1211, 0.6987], ["O", "8f", 0.2329, 0.3017, 0.5811]], "relaxed_in": "r²SCAN+U (U = 3 eV on Cu and 2.7 eV on Mo)", "before_relaxation": {"source": "a calculated one from the Materials Project", "space_group": "C2/c", "cell": {"a": 28.045, "b": 5.162, "c": 19.564, "beta": 107.17}, "sites": [["Rb", "4c", 0.25, 0.25, 0], ["Rb", "4e", 0, 0.204, 0.25], ["Rb", "8f", 0.1808, 0.3031, 0.2734], ["Cu", "8f", 0.0772, 0.2374, 0.4522], ["Cu", "8f", 0.0996, 0.2634, 0.0467], ["Mo", "8f", 0.0168, 0.2348, 0.5735], ["Mo", "8f", 0.1137, 0.2627, 0.8645], ["Mo", "8f", 0.1833, 0.2512, 0.6105], ["O", "8f", 0.0037, 0.4534, 0.8735], ["O", "8f", 0.042, 0.0565, 0.9826], ["O", "8f", 0.0543, 0.4358, 0.5262], ["O", "8f", 0.0546, 0.0128, 0.6324], ["O", "8f", 0.0834, 0.0495, 0.37], ["O", "8f", 0.0825, 0.4199, 0.7838], ["O", "8f", 0.1174, 0.4665, 0.9438], ["O", "8f", 0.141, 0.0325, 0.5458], ["O", "8f", 0.1521, 0.4408, 0.1173], ["O", "8f", 0.1753, 0.2069, 0.8618], ["O", "8f", 0.2048, 0.1232, 0.6982], ["O", "8f", 0.2364, 0.2979, 0.5811]]}}, "values": {"formation_energy_eV_per_atom": -1.801, "energy_above_hull_meV_per_atom": 13, "band_gap_eV": 2.33, "gap_is_direct": false, "least_direct_gap_eV": 2.45, "density_g_per_cm3": 3.91, "volume_Å3_per_atom": 17.39, "magnetic_order": "antiferromagnetic", "kind_of_order_is_decided_in_this_method": false, "net_moment_μB_per_formula_unit": 0.0, "dimensions_of_bonding": 3, "is_polar": false, "nearest_neighbours_Å": {"Mo–O": 1.71, "Cu–O": 1.91, "Rb–O": 2.83}, "neighbours": {"Rb1": "6 O (2 at 2.84, 2 at 2.89 and 2 at 3.32 Å) [4 more O at 3.75 to 3.79 Å]", "Rb2": "8 O at 2.89 to 3.24 Å", "Rb3": "8 O at 2.83 to 3.42 Å [1 more O at 4.05 Å]", "Cu1": "6 O (4 at 1.92 to 2.01, 1 at 2.36 and 1 at 2.66 Å)", "Cu2": "5 O (4 at 1.91 to 2.01 and 1 at 2.42 Å) [distorted CuO₅ square pyramid; 1 more O at 2.78 Å]", "Mo1": "5 O (4 at 1.71 to 1.88 and 1 at 2.57 Å) [MoO₄ tetrahedron, angles 106 to 118°; 1 more O at 2.88 Å]", "Mo2 and Mo3": "4 O at 1.72 to 1.82 Å [MoO₄ tetrahedron, angles 106 to 114°]", "O1": "1 Mo at 1.71 Å, 1 Cu at 2.66 Å and 1 Rb at 2.92 Å", "O2": "2 Mo at 1.88 and 2.57 Å and 2 Cu at 1.97 and 2.01 Å", "O3": "1 Mo at 1.86 Å and 2 Cu at 1.96 and 2.01 Å", "O4": "1 Mo at 1.71 Å and 1 Rb at 3.24 Å", "O5 and O9": "1 Mo at 1.80 to 1.81 Å, 1 Cu at 1.92 Å (Mo–O–Cu 130°) and 1 Rb at 2.89 to 3.01 Å", "O6": "1 Mo at 1.72 Å and 2 Rb at 2.90 and 3.14 Å", "O7 and O8": "1 Mo at 1.81 to 1.82 Å and 2 Cu (1 at 1.91 to 1.92 and 1 at 2.36 to 2.42 Å)", "O10, O11 and O12": "1 Mo at 1.74 Å and 3 Rb at 2.83 to 3.42 Å"}, "shortest_distances_of_other_pairs_Å": {"Cu–Cu": 3.08, "Cu–Mo": 3.26, "Mo–Mo": 3.63, "Rb–Mo": 3.68, "Rb–Cu": 3.89}, "lowest_mixture_of_other_formulas": [{"formula": "Rb2Mo3O10", "space_group": "C2/c", "share_of_atoms": 0.789, "formation_energy_eV_per_atom": -2.081, "structure_is_from": "the Materials Project"}, {"formula": "CuO", "space_group": "C2/c", "share_of_atoms": 0.21, "formation_energy_eV_per_atom": -0.813, "structure_is_from": "the Materials Project"}], "energy_above_that_mixture_meV_per_atom": 13}, "notes_on_the_results": {"notes": ["Through its 6 O, Cu1 shares edges with 2 Cu and 1 Mo, and corners with 5 Mo. Through its 5 O, Cu2 shares edges with 2 Cu, and corners with 6 Mo. Through its 5 O, Mo1 shares edges with 1 Cu and 1 Mo, and corners with 5 Cu. Through their 4 O, Mo2 and Mo3 each share corners with 3 Cu. That count leaves out Rb.", "The relaxed crystal is itself among the listed phases, one from the Materials Project, and the Materials Project or the COD lists a sample in its space group.", "The magnetic order is undecided, since the lowest states are too close to rank with confidence.", "The gap depends on the order: in r²SCAN+U and on the same k-points, another state, with a net moment of 1.0 μB per formula unit, has a gap that is 0.10 eV narrower.", "Occupations of the d shells' natural orbitals, out of 1 for each spin, with U = 3 eV on Cu and 2.7 eV on Mo: Cu1, majority 1.00 × 2, 0.99 × 3 and minority 1.00 × 2, 0.99, 0.98, 0.31; Cu2, majority 1.00 × 2, 0.99 × 2, 0.98 and minority 1.00 × 2, 0.99, 0.98, 0.31; Mo1, 0.42, 0.41, 0.40, 0.38, 0.37 in both spins; Mo2, 0.41 × 2, 0.40, 0.39 × 2 in both spins. Other sites are left out.", "The electrons with a U may settle in several states, and this is the lowest that a search found in this cell.", "The band gap is indirect, from the zone-boundary point k = (1, 0, 0) to the zone-boundary point k = (0.5, 0.5, 0). The least direct gap lies at a point near k = (0.35, 0.29, 0.01). Here k is in the reciprocal axes of the conventional cell."]}, "run_times": {"relaxation_and_ground_state": ["The learned potential PET-MAD, first guess at the structure, which DFT may not use (76 atoms): 25 s on 4 vCPUs (Intel Xeon).", "r²SCAN+U single point, 57 runs: from 16 s (76 atoms, 5 k-points, spin-polarised, light settings) to 7.8 min (76 atoms, 40 k-points, spin-polarised) on 16 vCPUs, summing to 88 min.", "r²SCAN+U search for the lowest filling of the orbitals, 2 runs (76 atoms, 3 k-points, spin-polarised, light settings): 33 to 37 s each on 16 vCPUs (AMD EPYC).", "r²SCAN+U relaxation (76 atoms, 10 k-points, spin-polarised, 7 steps): 3.3 min on 16 vCPUs (Intel Xeon).", "r²SCAN+U single point with band energies, 2 runs (76 atoms, 40 k-points, spin-polarised): 2.6 min (bands at 33 k-points) and 7.1 min (bands at 34 k-points) on 16 vCPUs.", "Together these used 27 vCPU-hours."]}}